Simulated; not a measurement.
{"formula": "Mg4Ta2O9", "space_group": "P-3c1", "property": "the electronic and static permittivities, Born charges and optical vibrations at Γ", "method": {"name": "the dielectric response, starting from the crystal as relaxed in HSE06", "program": "our DFT code", "run_in": "HSE06", "as_run": ["Our DFT code calculated the response to a field and the vibrations at Γ by perturbation theory in HSE06, for the relaxed crystal."], "by_quantity": ["birefringence: HSE06, of the electrons alone, at long wavelengths; in size", "refractive index: HSE06, of the electrons alone, at long wavelengths"], "in_general": "Perturbation theory gives the electronic permittivity and, except in most magnets, the Born charges. Where it can't take the ground state's functional, another stands in. Harmonic vibrations give the ions' part. Against measurements, r²SCAN's electronic permittivity was typically 5% off (HSE06's 2%), at worst 31% high or 66% low, and the top frequency 3%. Across 120 crystals, r²SCAN's static permittivity was typically 4% off below 20, and 21% above. Our DFT code gives the electrons' response and force constants. A repeat uses VASP. Our own scripts take slopes where runs give only forces or Berry phases, impose symmetry and sum rules, find the modes, and apply Gonze and Lee's formulas."}, "notes": ["Our DFT code calculated the response to a field and the vibrations at Γ by perturbation theory in HSE06, for the relaxed crystal."], "values": {"electronic_permittivity": 3.46, "static_permittivity": 12.1, "refractive_index": 1.861, "birefringence": 0.02, "lowest_optical_vibration_at_Γ_in_cm⁻¹": 77, "highest_vibration_at_Γ_without_the_longitudinal_shift_in_cm⁻¹": 830, "highest_vibration_at_Γ_with_the_longitudinal_shift_in_cm⁻¹": 830}, "structure": {"cell": {"a": 5.155, "c": 14.029}, "sites": [["Mg", "4d", "1/3", "2/3", 0.0162], ["Mg", "4d", "1/3", "2/3", 0.3091], ["Ta", "4c", 0, 0, 0.1427], ["O", "6f", 0.2874, 0, 0.25], ["O", "12g", 0.0287, 0.3459, 0.9151]], "relaxed_in": "HSE06", "starting_structure": "a measured one from the Crystallography Open Database"}, "notes_on_the_results": {"notes": ["Electronic permittivity ε∞, with the ions held: 3.49 in the plane of a and b and 3.41 along c, with a mean of 3.46. Well below the gap and above the vibrations, the mean gives a refractive index of 1.861, and the birefringence is 0.020, with the lower index for a field along c.", "Born charges in e, as means over directions: Mg1 +2.45, Mg2 +2.09 (principal values +1.62, +2.33 and +2.33), Ta +5.21, O1 −2.14 (principal values −2.64, −2.39 and −1.40), O2 −2.18 (principal values −3.56, −1.63 and −1.35).", "Static permittivity, with the ions free and the cell held: 11.6 in the plane of a and b and 13.0 along c, with a mean of 12.1. Of the 8.61 that the ions add to the mean, 1.83 comes from the vibration at 294 cm⁻¹ (kinetic energy 77% O and 16% Mg), 1.21 from that at 304 cm⁻¹ (51% O and 47% Mg) and 0.85 from that at 298 cm⁻¹ (52% O and 48% Mg). The lowest vibration that adds 0.1 or more is at 77 cm⁻¹ (70% Ta, 16% O and 14% Mg), and adds 0.11. The polar vibrations' mean frequency, weighted by what each adds and taken over inverse squares, is 309 cm⁻¹.", "Optical vibrations at Γ, without the longitudinal shift, run from 77 to 830 cm⁻¹, and number 87. The lowest one's kinetic energy is 70% Ta, 16% O and 14% Mg, and the highest one's 97% O. With the field that a long polar wave brings, the polar vibrations reach 819 cm⁻¹ at most, so the highest frequency is still the 830 of one that isn't polar."]}, "run_times": {"this_calculation": ["Our DFT code, HSE06 DFPT Γ-point phonons with their ground state (30 atoms, 36 k-points): 33 min on 32 vCPUs (Intel Xeon).", "Our DFT code, HSE06 single point (30 atoms, 9 k-points): 18 s on 16 vCPUs (AMD EPYC).", "Our DFT code, HSE06 DFPT permittivity and Born charges with their ground state (30 atoms, 9 k-points): 3.5 min on 16 vCPUs (AMD EPYC).", "Our DFT code, HSE06 DFPT permittivity and Born charges with their ground state (30 atoms, 36 k-points): 4.1 min on 32 vCPUs (AMD EPYC).", "Our DFT code, r²SCAN DFPT permittivity and Born charges with their ground state, 2 runs (30 atoms): 32 s (9 k-points) and 86 s (36 k-points, 36-point k-mesh for the field's response in a reduced basis) on 16 vCPUs.", "Together these used 21 vCPU-hours."]}}